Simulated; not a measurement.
{"formula": "RhPtAl2", "space_group": "I4/mmm", "property": "relaxed structure and formation energy", "method": {"name": "r²SCAN", "program": "our DFT code", "known_error": "On alloys and other crystals with few anions or none in our tests, it missed measured formation enthalpies by 0.05 eV per atom and volumes by 1.5% on average. Its competing phases and elements may have used any of our builds. Put on one zero, their energies agreed within 0.13 meV per atom in nine of ten, but about one magnetic run in fifty ended in another state."}, "notes": ["A learned potential took the relaxation's first steps, and DFT finished it. No distortion of lower symmetry was looked for, except any that an order of spins or orbitals brings, so the crystal may be unstable against one.", "The values with spin–orbit coupling rest on a further run, with no atom moved. All the others leave it out. In our tests on six compounds, our DFT code and VASP differed by 0.01 eV per atom on average in the coupling's effect on the formation energy.", "The hull is built from a list of measured and predicted phases of these elements, in the same method. Most of those were relaxed by a learned potential and then loosely by DFT, which in a few left the potential's cell as it was.", "In our tests the cohesive energies of 22 transition metals missed by 0.4 eV per atom on average, and a compound carries its elements' errors in proportion.", "The states at the Fermi level are averaged over about 0.1 eV.", "The formation energy is relative to fcc Rh, fcc Pt and fcc Al.", "Our list of phases has no other structure of this formula, so none was compared."], "values": {"formation_energy_eV_per_atom": -1.079, "energy_above_hull_meV_per_atom": 59, "cohesive_energy_eV_per_atom": 5.66, "band_gap_eV": 0.0, "states_at_fermi_level_per_eV_per_atom": 0.24, "unenhanced_sommerfeld_coefficient_mJ_per_K2_per_mol_of_atoms": 0.57, "density_g_per_cm3": 10.6, "volume_Å3_per_atom": 13.79, "magnetic_order": "none", "formation_energy_with_spin_orbit_eV_per_atom": -1.065, "band_gap_with_spin_orbit_eV": 0.0, "states_at_fermi_level_with_spin_orbit_per_eV_per_atom": 0.25, "dimensions_of_bonding": 3, "is_polar": false, "nearest_neighbours_Å": {"Pt–Al": 2.63, "Rh–Al": 2.63}, "neighbours": {"Rh": "8 Al at 2.63 Å and 4 Pt at 2.87 Å [cuboctahedron]", "Pt": "8 Al at 2.63 Å and 4 Rh at 2.87 Å [cuboctahedron]", "Al": "4 Rh at 2.63 Å, 4 Pt at 2.63 Å and 4 Al at 2.87 Å [cuboctahedron]"}, "lowest_mixture_of_other_formulas": [{"formula": "PtAl", "space_group": "P2_13", "share_of_atoms": 0.5, "formation_energy_eV_per_atom": -1.11, "structure_is_from": "the Materials Project"}, {"formula": "RhAl", "space_group": "Pm-3m", "share_of_atoms": 0.5, "formation_energy_eV_per_atom": -1.167, "structure_is_from": "the Materials Project"}], "energy_above_that_mixture_meV_per_atom": 59}, "structure": {"cell": {"a": 4.058, "c": 6.699}, "sites": [["Rh", "2a", 0, 0, 0], ["Pt", "2b", 0, 0, 0.5], ["Al", "4d", 0, 0.5, 0.25]], "relaxed_in": "r²SCAN", "before_relaxation": {"source": "a calculated one from the Alexandria database", "space_group": "I4/mmm", "cell": {"a": 4.081, "c": 6.778}, "sites": [["Rh", "2a", 0, 0, 0], ["Pt", "2b", 0, 0, 0.5], ["Al", "4d", 0, 0.5, 0.25]]}}, "notes_on_the_results": {"notes": ["No lower state came from starting with parallel spins."]}, "run_times": {"relaxation_and_ground_state": ["The learned potential PET-MAD, first guess at the structure, which DFT may not use (4 atoms): 13 s on 4 vCPUs (Intel Xeon).", "Our DFT code, r²SCAN single point, 4 runs (4 atoms): from 5 s (576 k-points, light settings) to 7 s (576 k-points, spin-polarised, light settings) on 4 vCPUs (Intel Xeon), summing to 26 s.", "Our DFT code, r²SCAN relaxation (4 atoms, 9×9×9 k-mesh, 6 steps): 11 s on 4 vCPUs (Intel Xeon).", "Our DFT code, r²SCAN relaxation (4 atoms, 3,888 k-points, 6 steps): 10 s on 16 vCPUs (Intel Xeon).", "Our DFT code, r²SCAN single point with band energies (4 atoms, 800 k-points, bands at 336 k-points): 10 s on 4 vCPUs (Intel Xeon).", "Our DFT code, r²SCAN single point with density of states (4 atoms, 14×14×14 k-mesh): 13 s on 4 vCPUs (Intel Xeon).", "Our DFT code, r²SCAN+SOC single point with density of states (4 atoms, 14×14×14 k-mesh): 20 s on 16 vCPUs (Intel Xeon).", "Together these used 13 vCPU-minutes."]}}